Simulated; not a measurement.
{"formula": "Cs2NaSnSb2", "space_group": "Ibam", "property": "Mössbauer parameters", "of": {"nucleus": "121Sb"}, "method": {"name": "r²SCAN+rVV10", "program": "dft", "known_error": "In our tests its isomer shifts missed 16 measured ones by 0.5 mm/s on average, and its quadrupole couplings missed 83 measured ones of various elements, three of them Sb's, by 10% in the median."}, "notes": ["The parameters are for atoms at rest. Velocities are for the γ ray of 37.13 keV. The coupling is eQVzz, for the ground level's tabulated quadrupole moment Q of −543 mb (Stone, IAEA, INDC(NDS)-0833, 2021).", "The isomer shift is against InSb, from the density at the nucleus by a straight line that is fitted to the measured shifts of 16 sites. In our tests that line put InSb itself at +0.47 mm/s, and not at zero. How well it ranks similar crystals hasn't been tested.", "Spin–orbit coupling is left out, which can move the gradients at and beside Sn and Sb. In our tests it moved some heavy elements' by next to nothing, and Bi's in Bi₂Se₃ by over half."], "values": {"sites": {"Sb": {"isomer_shift_mm_per_s": 0.08, "quadrupole_coupling_mm_per_s": 11.59, "Vzz_1e21_V_per_m2": -26.4, "asymmetry": 0.76, "Vzz_axis": "at 90° to its shortest bond (to Sn)"}}}, "structure": {"cell": {"a": 7.444, "b": 17.083, "c": 7.449}, "sites": [["Cs", "8j", 0.2353, 0.1723, 0], ["Na", "4a", 0, 0, 0.25], ["Sn", "4b", 0.5, 0, 0.25], ["Sb", "8j", 0.2281, 0.405, 0]], "relaxed_in": "r²SCAN+rVV10", "starting_structure": "a calculated one from the Open Quantum Materials Database"}, "ground_state": {"method": "r²SCAN+rVV10", "program": "dft", "energy_above_hull_meV_per_atom": 0, "magnetic_order": "none"}, "notes_on_the_results": {"notes": ["By Löwdin's projections, Sb's valence shell holds 1.64 s and 3.82 p electrons, of which the p orbital along the axis of Vzz holds 1.51 electrons, and the two across it 1.15 each on average. These counts move charge from anions to cations, so they compare only between sites with like neighbours, and to about 0.03 electron. In our tests such counts followed large changes of a gradient, but not always those of about 10%. In a few test crystals an s electron was worth about −19 mm/s of shift, and a p electron +1."]}, "run_times": {"this_property": ["r²SCAN+rVV10 single point with electric field gradients, 2 runs (12 atoms): 14 s (392 k-points) and 17 s (200 k-points) on 16 vCPUs.", "r²SCAN+rVV10 single point (12 atoms, 200 k-points): 27 s on 16 vCPUs (Intel Xeon).", "Together these used 15 vCPU-minutes."]}}